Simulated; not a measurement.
{"formula": "Ti5CoSb3", "space_group": "P6_3/mcm", "property": "magnetic ground state among collinear orders", "method": {"name": "r²SCAN", "program": "dft", "known_error": "On metals of V to Ni other than oxides and halides in our tests, it told rightly whether a magnet has a net moment or is an antiferromagnet in 82 of 96, made strong magnets' net moments 14% too large on average, and gave moments to 13 of 22 that have no magnetic order. Its competing phases and elements may have used any of our builds. Put on one zero, their energies agreed within 0.13 meV per atom in nine of ten, but about one magnetic run in fifty ended in another state."}, "notes": ["The moments are spins alone, and a site's is that within a sphere whose radius is about 0.4 of its atom's shortest bond.", "A label such as Ti1 counts that element's sites, in the structure's order.", "The values with spin–orbit coupling rest on a further run, with no atom moved and the spins started along c. All the others leave it out.", "r²SCAN puts the magnetic metals Cr, Fe and Co too low in energy beside many of their compounds, so one that has been made can seem unstable, most of all where that element is among its competing phases.", "Plain r²SCAN's moments in the antiferromagnetic metals that we tested were about right where the measured ones are large, but 1 to 2 μB too high where those are about 2 μB or less. Plain r²SCAN also gives moments, small or large, to many metals that have no magnetic order."], "caution": "Some of these results are doubtful; see the notes after them.", "values": {"magnetic_order": "antiferromagnetic", "kind_of_order_is_decided_in_this_method": true, "net_moment_μB_per_formula_unit": 0.0, "site_moments_μB": {"Ti1": [0.37, -0.37], "Co": [1.46, -1.46]}, "with_spin_orbit": {"sizes_of_spin_moments_μB": {"Ti": {"from": 0.0, "to": 0.38}, "Co": 1.45}}, "without_it_on_the_same_k_points": {"sizes_of_spin_moments_μB": {"Ti": {"from": 0.0, "to": 0.38}, "Co": 1.46}}, "list_of_orders": [{"order": "parallel spins", "energy_meV_per_magnetic_atom": 0}, {"order": "spins opposed in none of the Co–Co pairs at 2.72 Å and 2/3 at 8.16 Å", "energy_meV_per_magnetic_atom": 3.5}, {"order": "the ground state's order (spins opposed in all of the Co–Co pairs at 2.72 Å and none at 8.16 Å)", "energy_meV_per_magnetic_atom": 7.9}, {"order": "spins opposed in all of the Co–Co pairs at 2.72 Å and 2/3 at 8.16 Å", "energy_meV_per_magnetic_atom": 25}]}, "structure": {"cell": {"a": 8.162, "c": 5.429}, "sites": [["Ti", "4d", "1/3", "2/3", 0], ["Ti", "6g", 0.2566, 0, 0.25], ["Co", "2b", 0, 0, 0], ["Sb", "6g", 0.6122, 0, 0.25]], "relaxed_in": "r²SCAN", "starting_structure": "a calculated one from the Materials Project"}, "ground_state": {"method": "r²SCAN", "program": "dft", "energy_above_hull_meV_per_atom": 57}, "notes_on_the_results": {"notes": ["By their coarse meshes of k-points, the list's energies can be several meV off.", "Spins are opposed in all of the Co–Co pairs at 2.71 Å. The spins form alternating (001) layers, 2.7 Å apart.", "This is the lowest state found from seven collinear starts. The list's distances and energies, per Co, are from rougher runs with fewer k-points, on the structure relaxed from parallel spins. With the two compared states relaxed and with the full k-points, this state lies 4.5 meV per Co below parallel spins. The list leaves out further states, from +32 up."]}}